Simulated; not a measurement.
{"formula": "LuFe2O4", "space_group": "P2/c", "property": "the elastic constants, and the bulk, shear and Young's moduli, in a hybrid", "method": {"name": "small strains in a hybrid, starting from the crystal as relaxed in B3LYP", "program": "dft", "run_in": "B3LYP", "as_run": ["The DFT code strained the relaxed crystal in B3LYP. Its stresses aren't corrected for its coarse k-mesh, since we make no such correction for a magnetic insulator."], "in_general": "The crystal is strained slightly along each independent direction, in the hybrid that relaxed it and its own magnetic order. Each cell's atoms are relaxed on a coarse k-mesh, and r²SCAN's change of stress on a fine one corrects for that, except in a magnetic or correlated insulator, or where a strain nearly closes r²SCAN's gap. The moduli are Hill's means at 0 K. The DFT code relaxes the crystal and each strained cell's atoms, and gives the stresses. Our own scripts combine them and fit the constants."}, "notes": ["The DFT code strained the relaxed crystal in B3LYP. Its stresses aren't corrected for its coarse k-mesh, since we make no such correction for a magnetic insulator."], "caution": "Some of these results are doubtful; see the notes after them.", "structure": {"cell": {"a": 8.667, "b": 3.496, "c": 5.916, "beta": 103.54}, "sites": [["Lu", "2e", 0, 0.2504, 0.25], ["Fe", "4g", 0.3618, 0.2483, 0.052], ["O", "4g", 0.1253, 0.2493, 0.9579], ["O", "4g", 0.3838, 0.2546, 0.3968]], "relaxed_in": "B3LYP", "starting_structure": "a calculated one from the Materials Project"}, "values": {"bulk_modulus_in_GPa": null, "shear_modulus_in_GPa": null, "Young's_modulus_in_GPa": null}, "notes_on_the_results": {"notes": ["Stiffness: a strain of about 1% moves atoms by up to 0.17 Å, too far for the stresses to be taken as linear in it, so there are no reliable elastic constants. The crystal is very soft along that motion, or unstable. Atoms of the site O2 move furthest, one of them roughly along c, under the strain ε₂ = −1%, ε₄ = −0.3%, ε₆ = −1.5% (x along a and y in the plane of a and b).", "A linear fit to the stresses all the same gives, in GPa, C₁₁ = 219, C₁₂ = 136, C₁₃ = 114, C₂₂ = 237, C₂₃ = 122, C₃₃ = 232, C₄₄ = 72.4, C₅₅ = 54.8, C₆₆ = 29.1, C₁₅ = 4.3, C₂₅ = −11.6, C₃₅ = −4.8, C₄₆ = −0.5 (atoms relaxed under strains of about 1%, x along a and y in the plane of a and b). Hill's mean of those gives a bulk modulus of 159 GPa and a shear modulus of 49.7 GPa. These numbers may be far off, and don't count as results."]}, "run_times": {"this_calculation": ["B3LYP relaxation in a fixed cell for the elastic constants, 9 runs (28 atoms, 30 k-points, spin-polarised): from 78 s (5 steps) to 11 min (16 steps) on 32 vCPUs, summing to 37 min."]}}